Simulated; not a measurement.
{"formula": "Cs2ZnS2", "space_group": "Ibam", "property": "electric field gradients and quadrupole couplings", "method": {"name": "r²SCAN+rVV10", "program": "dft", "known_error": "In our tests on 74 crystals, 83 quadrupole couplings of various elements lay typically 10% from the measured ones, and within 25% four times in five, though small ones can be far off."}, "notes": ["The gradients are for atoms at rest. Vzz is the tensor's principal value of largest size. A coupling is the size of eQVzz/h, for the isotope's tabulated quadrupole moment Q (Stone, IAEA, INDC(NDS)-0833, 2021).", "The remaining notes are on the crystal's structure and ground state.", "The gap in r²SCAN+rVV10 is typically 20 to 30% too narrow, by our tests."], "values": {"sites": {"Cs": {"Vzz_1e21_V_per_m2": -5.49, "asymmetry": 0.41, "isotope": "133Cs", "quadrupole_coupling_size_MHz": 0.456, "highest_NQR_line_MHz": 0.096}, "Zn": {"Vzz_1e21_V_per_m2": -1.86, "asymmetry": 0.35, "Vzz_axis": "along c", "isotope": "67Zn", "quadrupole_coupling_size_MHz": 5.48, "highest_NQR_line_MHz": 1.61}, "S": {"Vzz_1e21_V_per_m2": -5.55, "asymmetry": 0.32, "isotope": "33S", "quadrupole_coupling_size_MHz": 9.32, "highest_NQR_line_MHz": 4.74}}}, "structure": {"cell": {"a": 7.167, "b": 13.793, "c": 6.344}, "sites": [["Cs", "8j", 0.166, 0.3507, 0], ["Zn", "4a", 0, 0, 0.25], ["S", "8j", 0.1719, 0.0928, 0]], "relaxed_in": "r²SCAN+rVV10", "starting_structure": "a calculated one, made by putting other elements into a structure from the Materials Project or the Crystallography Open Database and relaxing it with the learned potential PET-OMat"}, "ground_state": {"method": "r²SCAN+rVV10", "program": "dft", "energy_above_hull_meV_per_atom": 0, "magnetic_order": "none"}, "run_times": {"this_property": ["r²SCAN+rVV10 single point with electric field gradients (10 atoms, 128 k-points): 21 s on 4 vCPUs (Intel Xeon)."]}}